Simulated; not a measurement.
{"formula": "BaSr2Ag2", "space_group": "P2_1/m", "property": "orbital make-up of the electronic states", "method": {"name": "r²SCAN, with Löwdin's projections of the states", "program": "our DFT code", "known_error": "In our tests on 61 crystals, our DFT code and VASP agreed within 0.05 eV on a centre and 1 point on a share nine times in ten, but another choice of orbitals often changes a share by 10 to 60% of itself, and typically moves a centre by 0.1 eV, or by 0.3 for an early metal's d and 0.7 for a metal's p."}, "notes": ["Our DFT code projects the states on free atoms' orbitals, made orthogonal by Löwdin's method, and our own script averages over energy, so counts and shares are approximate.", "A shell's centre is the mean energy of the middle 80% of its filled states, over all its element's atoms, and its marks are the means around their 10% and 90% points. Its count includes its share of the bonds, so a formally empty shell has one too.", "Energies are from the Fermi level, and states are counted down to −12 eV, or −17 for Ba 5p. A shell may have gaps between its marks, so its centre is a mean and needn't be a level. Weight in a distant band can pull a mark far out, and the centre too.", "Densities of states are of both spins, and are converged to about 5%, except beside narrow peaks and in dips. Those at the Fermi level are averaged over about 0.1 eV, so beside a steep edge they take in its tail.", "The rest of the states lies in shells that aren't named, such as most elements' outer s, or in no orbital, as between the atoms. Most metals' empty p shells aren't projected on, so their neighbours' counts and shares take in part of that weight.", "The empty d shells of Ba and Sr are projected on for the shares, and not for the counts.", "The d shells of Ba and Sr are wide enough to take in part of the neighbours' states, so their weight at the Fermi level can be too high.", "These states are calculated without spin–orbit coupling, which would split Ba 5p."], "structure": {"cell": {"a": 6.275, "b": 5.053, "c": 12.338, "beta": 98.58}, "sites": [["Ba", "2e", 0.0866, 0.25, 0.2829], ["Sr", "2e", 0.2537, 0.25, 0.9661], ["Sr", "2e", 0.3969, 0.25, 0.6198], ["Ag", "2e", 0.7218, 0.25, 0.8646], ["Ag", "2e", 0.8792, 0.25, 0.5182]], "relaxed_in": "r²SCAN", "starting_structure": "a calculated one from the Alexandria database"}, "values": {"filled_shells": {"Ba 5p": {"electrons_per_atom": 6.0, "centre_eV": -14.54, "lower_mark_eV": -14.6, "upper_mark_eV": -14.5}, "Ag 4d": {"electrons_per_atom": 9.9, "centre_eV": -5.06, "lower_mark_eV": -5.4, "upper_mark_eV": -4.7}}, "states_at_the_fermi_level_per_eV_per_atom": 0.7, "mean_states_per_eV_per_atom_in_ranges_from_the_fermi_level": {"−1.5 to 0 eV": 0.52, "−0.3 to 0 eV": 0.52, "0 to 0.3 eV": 0.94, "0 to 1.5 eV": 1.11}, "shares_at_the_fermi_level_percent": {"Sr 4d": 43, "Ba 5d": 25, "Ag 4d": 1, "the rest": 31}, "states_at_the_fermi_level_per_eV_per_atom_of_its_element": {"Ba 5d": 0.89, "Sr 4d": 0.75, "Ag 4d": 0.022}}, "ground_state": {"method": "r²SCAN", "program": "our DFT code", "energy_above_hull_meV_per_atom": 43, "magnetic_order": "none"}, "notes_on_the_results": {"notes": ["Within 1.5 eV of the Fermi level the density of states, per eV and atom and averaged over about 0.1 eV, is highest (1.43) at +0.85 eV. Within 1.5 eV of the Fermi level it is lowest (0.20) at the lower end of that range.", "The remaining notes are on the crystal's structure and ground state.", "Another structure of this formula, one from Alexandria in space group P4/mbm, lies 13 meV per atom below the crystal."]}, "run_times": {"this_property": ["Our DFT code, r²SCAN single point with density of states, 2 runs (10 atoms, 126 k-points, 858-point k-mesh for the density of states): 44 to 54 s each on 16 vCPUs.", "Of these, the runs added for the analysis of the shells (methods run: r²SCAN) used 14 vCPU-minutes.", "Of these, the runs added for the analysis of the Fermi level (methods run: r²SCAN) used 12 vCPU-minutes.", "A calculation may also rest on runs that weren't added for it."]}}